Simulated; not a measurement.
{"formula": "Cs4K3Au3O2", "space_group": "Immm", "property": "Bader charges", "method": {"name": "r²SCAN, with Bader's analysis of the density", "program": "our DFT code", "known_error": "In our tests on over 100 crystals, our DFT code's and VASP's mean charges of an element differed by 0.01 e in the median, and by about 0.3 e at most, in perchlorates, where our DFT code's match a calculation with all the electrons."}, "notes": ["A Bader charge is not an oxidation state: in a salt it's usually smaller, and in an alloy it also counts how the atoms share the space.", "Our own script averages the atoms' charges, and gives any maximum of the density on a bond between two like atoms of a non-metal or metalloid to those atoms.", "The values leave out spin–orbit coupling.", "The remaining notes are on the crystal's structure and ground state.", "In an intermetallic compound, boride, carbide or silicide of a transition metal, the gap in r²SCAN can be too wide as well as too narrow."], "values": {"mean_charges_e": {"Cs": 0.75, "K": 0.8, "Au": -0.82, "O": -1.48}, "mean_basin_volumes_Å3": {"Cs": 39.1, "K": 23.4, "Au": 52.8, "O": 20.4}}, "structure": {"cell": {"a": 5.283, "b": 5.781, "c": 28.508}, "sites": [["Cs", "4i", 0, 0, 0.1901], ["Cs", "4j", 0.5, 0, 0.4102], ["K", "2a", 0, 0, 0], ["K", "4j", 0.5, 0, 0.0934], ["Au", "2c", 0.5, 0.5, 0], ["Au", "4i", 0, 0, 0.3218], ["O", "4i", 0, 0, 0.0931]], "relaxed_in": "r²SCAN", "starting_structure": "a calculated one from the Alexandria database"}, "ground_state": {"method": "r²SCAN", "program": "our DFT code", "energy_above_hull_meV_per_atom": 47, "magnetic_order": "none"}, "notes_on_the_results": {"notes": ["The basins leave out 2% of the cell, where the density is under 0.001 electrons per bohr³.", "The remaining notes are on the crystal's structure and ground state.", "The crystal's relaxation began in space group Imm2 with 12 atoms in the primitive cell, and ended within 0.03 Å of the higher symmetry of space group Immm."]}, "run_times": {"this_property": ["Our DFT code, r²SCAN single point with Bader charges (12 atoms, 96 k-points): 69 s on 4 vCPUs (Intel Xeon)."]}}